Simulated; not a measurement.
{"formula": "Cu2ZnO4", "space_group": "I4_1/a", "property": "elastic stiffness", "method": {"name": "r²SCAN, from the stresses under strains of about 1% with the atoms relaxed, at 0 K", "program": "dft", "known_error": "In our tests of r²SCAN on semiconductors and insulators without moments, the bulk modulus was typically 6% from the measured one (167 crystals), and the shear modulus 4%, mostly too high (57)."}, "notes": ["The constants are the independent ones, in Voigt's notation, with x along a and y in the plane of a and b.", "The first three moduli are a polycrystal's, as Hill's means of Reuss's and Voigt's bounds, and they give the sound speeds and the Debye temperature. The hydrostatic bulk modulus is a single crystal's, in the limit of zero pressure. The minimum conductivity is Cahill's estimate of what vibrations alone would carry in the same solid fully disordered, at high temperature, and isn't the crystal's.", "An elastically stable crystal can still have unstable vibrations.", "The remaining notes are on the crystal's structure and ground state.", "The gap of an oxide of Zn, Cd, In or tetravalent Sn in r²SCAN is often half the real one."], "structure": {"origin_choice": 2, "cell": {"a": 5.338, "c": 9.486}, "sites": [["Cu", "8c", 0, 0, 0], ["Zn", "4b", 0, 0.25, 0.625], ["O", "16f", 0.1661, 0.0462, 0.8327]], "relaxed_in": "r²SCAN", "starting_structure": "a calculated one from the Materials Project"}, "values": {"bulk_modulus_GPa": 146, "shear_modulus_GPa": 56.3, "young_modulus_GPa": 150, "poisson_ratio": 0.33, "elastically_stable": true, "elastic_constants_GPa": {"C11": 261, "C12": 97.0, "C13": 89.6, "C33": 242, "C44": 57.1, "C66": 29.2, "C16": 12.5}, "density_g_per_cm3": 6.3, "hydrostatic_bulk_modulus_GPa": 146, "bulk_modulus_bounds_GPa": [146, 146], "shear_modulus_bounds_GPa": [51.4, 61.2], "universal_anisotropy_index": 0.95, "bulk_over_shear_modulus": 2.59, "young_moduli_along_x_y_z_GPa": [201, 201, 197], "linear_compressibilities_along_x_y_z_per_TPa": [2.16, 2.16, 2.53], "longitudinal_sound_speed_km_per_s": 5.92, "transverse_sound_speed_km_per_s": 2.99, "mean_sound_speed_km_per_s": 3.35, "debye_temperature_K": 469, "minimum_lattice_thermal_conductivity_W_per_m_K": 1.5}, "ground_state": {"method": "r²SCAN", "program": "dft", "energy_above_hull_meV_per_atom": 71, "magnetic_order": "none"}, "notes_on_the_results": {"notes": ["The remaining notes are on the crystal's structure and ground state.", "The crystal lies 71 meV per atom above another structure of this formula, one from the Materials Project in space group Fd-3m."]}, "run_times": {"this_property": ["r²SCAN relaxation in a fixed cell for the elastic constants, 5 runs (14 atoms, 432 k-points): from 8 s (1 step) to 30 s (4 steps) on 16 vCPUs (AMD EPYC), summing to 1.8 min.", "r²SCAN single point for the elastic constants (14 atoms, 432 k-points): 16 s on 4 vCPUs (AMD EPYC).", "Together these used 29 vCPU-minutes."]}}